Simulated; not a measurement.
{"formula": "Rb3U2O7", "space_group": "Cmcm", "property": "orbital make-up of the electronic states", "method": {"name": "r²SCAN+U (U = 1 eV on uranium), with Löwdin's projections of the states", "program": "dft", "known_error": "We haven't tested it with a U on an f shell, and without a U another choice of orbitals often changes a share by 10 to 60% of itself, and typically moves a centre by 0.1 eV, or by 0.3 for an early metal's d and 0.7 for a metal's p."}, "notes": ["The DFT code projects the states on free atoms' orbitals, made orthogonal by Löwdin's method, and our own script averages over energy, so counts and shares are approximate.", "A shell's centre is the mean energy of the middle 80% of its filled states, over all its element's atoms, and its marks are the means around their 10% and 90% points. Its count includes its share of the bonds, so a formally empty shell has one too.", "What a shell has below the lowest energy that is counted, as in the 2s bands of N, O and F, is left out, so its count can be short.", "Energies are from the valence-band top, and states are counted down to −12 eV, or −17 for Rb 4p. A shell may have gaps between its marks, so its centre is a mean and needn't be a level. Weight in a distant band can pull a mark far out, and the centre too.", "The U lowers the filled states of the shell that it acts on and raises the empty ones, so these figures depend on its size.", "In reality the 5f states of U are much changed by spin–orbit coupling and by correlation, which are left out, so their figures are only a rough guide.", "The shares of the highest filled and the lowest empty state are means over any states that are degenerate with them. Those within 0.3 eV can differ, since a flatter band nearby can outweigh that state.", "Most metals' empty p shells aren't projected on, so their neighbours' counts and shares take in part of that weight.", "The d shell of U is wide enough to take in part of the neighbours' states, so its weight in the filled states can be too high.", "These states are calculated without spin–orbit coupling, which would split Rb 4p.", "The remaining notes are on the crystal's structure and ground state.", "The ground state's moments on uranium are the spins alone, without the orbital moments that spin–orbit coupling brings. The real moments on uranium, and their order, may be quite different, or they may vanish.", "In our tests on UO₂, CeO₂ and CeF₃, the gap in r²SCAN+U was about 1 to 3 eV too narrow (against the measured gaps in Chen and Kaltsoyannis, J. Phys. Chem. C 126, 11426, 2022; Lukens et al., Chemical Science, 2023; and Itoh et al., Journal of Luminescence, 2009).", "With spin–orbit coupling a gap in r²SCAN+U is usually too narrow, so it needn't be nearer the real one than the gap without.", "r²SCAN+U can choose the wrong magnetic order, or give one to a crystal that really has none.", "With a U, an order of the f orbitals can distort a crystal far more than it really does."], "caution": "The crystal's structure or ground state is in some doubt; see the notes after the results.", "structure": {"cell": {"a": 6.144, "b": 22.724, "c": 6.144}, "sites": [["Rb", "4c", 0, 0.0583, 0.25], ["Rb", "4c", 0, 0.25, 0.25], ["Rb", "4c", 0, 0.4414, 0.25], ["U", "4c", 0, 0.6554, 0.25], ["U", "4c", 0, 0.8458, 0.25], ["O", "4c", 0, 0.5698, 0.25], ["O", "4c", 0, 0.7472, 0.25], ["O", "4c", 0, 0.9323, 0.25], ["O", "16h", 0.2458, 0.344, 0.5039]], "relaxed_in": "r²SCAN+U (U = 1 eV on uranium)", "starting_structure": "a calculated one from the Alexandria database"}, "values": {"filled_shells": {"Rb 4p": {"electrons_per_atom": 5.9, "centre_eV": -10.21, "lower_mark_eV": -10.5, "upper_mark_eV": -9.9}, "U 6d": {"electrons_per_atom": 1.7, "centre_eV": -3.85, "lower_mark_eV": -6.1, "upper_mark_eV": -2.7}, "U 5f": {"electrons_per_atom": 2.5, "centre_eV": -2.19, "lower_mark_eV": -3.5, "upper_mark_eV": 0.0}, "O 2p": {"electrons_per_atom": 4.7, "centre_eV": -2.78, "lower_mark_eV": -4.3, "upper_mark_eV": -1.5}}, "shares_within_0.3_eV_of_the_valence_band_top_percent": {"U 5f": 99}, "shares_within_0.3_eV_of_the_conduction_band_bottom_percent": {"U 5f": 99}, "shares_of_the_highest_filled_state_percent": {"U 5f": 99}, "shares_of_the_lowest_empty_state_percent": {"U 5f": 100}, "other_spins_edge_below_the_valence_band_top_eV": 0.86, "other_spins_edge_above_the_conduction_band_bottom_eV": 0.04, "top_and_bottom_have_opposite_spins": true}, "ground_state": {"method": "r²SCAN+U", "program": "dft", "energy_above_hull_meV_per_atom": 27, "magnetic_order": "ferromagnetic"}, "notes_on_the_results": {"notes": ["The highest energy at which Rb 4p holds most of the states is −9.86 eV, and the next band begins 4.65 eV above that.", "The remaining notes are on the crystal's structure and ground state.", "The crystal's relaxation began in space group I4/mmm with 12 atoms in the primitive cell, and didn't keep that symmetry.", "The electrons with a U may settle in several states, and this is the lowest that a search found in this cell."]}, "run_times": {"this_property": ["r²SCAN+U single point with density of states (24 atoms, 100 k-points, 900-point k-mesh for the density of states, spin-polarised): 4.5 min on 16 vCPUs (Intel Xeon)."]}}